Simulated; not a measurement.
{"material": "amorphous SiO₂/largely crystalline HfO₂ with an oxide layer of 50% Ga and 50% Y", "family": "dipole layers between amorphous silica and largely crystalline hafnia", "design": {"dopant": "Ga", "codopant": "Y", "share": 50}, "added_cations_1e14_per_cm2": {"Ga": 3.63, "Y": 3.63}, "method": "Learned potentials made this structure. NEP89 quenched the two films, and PET-MAD relaxed them, and then, with every mass set to 25 u, melted the middle of the stack at 5000 K, held it at 3200 K for 4.5 ps, cooled it to 1400 K in 9 ps and then to 100 K, and relaxed it. r²SCAN at 500 eV (PAW, Γ point, dipole correction) then relaxed it for up to 12 steps, towards 0.12 eV/Å. Atoms tagged 0 stayed where the potentials put them, and those tagged 2 moved as one body. The undoped stacks' and crystalline oxides' values were calculated beforehand in the DFT code, with the same PAW files. A threshold shift is the vacuum step of a blank, which is the same stack with a layer of HfO₂, less this stack's.", "check_against_measurements": "This method missed its check: for six elements, differences between mean shifts were 0.32 V off, where 0.25 was allowed and predicting no change gives 0.44. That supports a large change's direction, and not its size. The other quantities are unchecked. No measured shift was compared for Ga. Measured with Y alone, in other stacks: −0.14 V for 0.1 nm of its oxide, and −0.22 V for 0.7 nm (Zheng et al., IEEE Transactions on Electron Devices, 2022).", "limits": "There is no silicon channel, gate metal or fixed charge, and the layer was put at the interface by hand. The potentials have no explicit long-range electrostatics. PET-MAD's energies favour large dipoles more than r²SCAN's do, so it probably exaggerates differences between layers. The slab's free faces can set its gap. The melt's height is fixed by an assumed volume for each oxide, which the added thickness mostly repeats.", "note": "This is one small glass. Its step scatters from glass to glass by 0.6 to 1.2 V, depending on the layer, so only the mean of many is a prediction. A state's shares are as the DFT code divides it among the atoms, and another division would give other shares.", "zero_of_the_shifts": "The blank only adds HfO₂ to HfO₂, which should shift nothing, yet its vacuum step lies 0.26 ± 0.05 V from that of the stack with no layer, for an unknown cause. So the zero of these shifts is unsure by about that much, and those from the blank were mostly more negative than the measured ones. This layer's mean shift is negative from the blank and positive from the stack with no layer, so the calculation doesn't show which way it moves a threshold.", "threshold_shift_of_all_cells_V": {"mean": -0.249, "standard_error": 0.071, "cells": 126, "mean_from_the_stack_with_no_layer": 0.009}, "r2SCAN": {"vacuum_step_hafnia_less_silica_eV": -1.482, "slab_gap_eV": 4.301, "highest_filled_state_shares": {"Si": 0.01, "O": 0.95, "Hf": 0.02, "Ga": 0.01, "Y": 0.0}, "lowest_empty_state_shares": {"Si": 0.0, "O": 0.4, "Hf": 0.59, "Ga": 0.0, "Y": 0.0}, "threshold_shift_V": 0.109, "largest_force_left_eV_per_angstrom": 0.11, "dopants": {"Ga": {"effective_coordination_number": 3.99, "oxygen_bond_angstrom": 1.864, "share_of_its_oxygens_on_Si": 0.38, "share_of_its_oxygens_on_Hf": 0.62}, "Y": {"effective_coordination_number": 4.8, "oxygen_bond_angstrom": 2.226, "share_of_its_oxygens_on_Si": 0.41, "share_of_its_oxygens_on_Hf": 0.71}}, "Si_O_Si_bridges": 41, "oxygens_on_one_Si": 14, "O_O_bonds": 0}, "structure_from_the_learned_potentials": {"cell_angstrom": [10.5, 10.5, 29.0], "elements": "Si Si Si O Si O Si O O O O Si Si Si Si O O Si O Si Si O O Si O Si O O Si O O Si O Si O Si Si O Si Si Si O O O O O O O O Si O O O O Si O O O O O O O O O O O O O O O O O O Hf Hf O O O O O O O O O Hf O O O O O O O O Hf O O O Hf O Hf O O Hf O Hf Hf Hf O O O Hf O O Hf Hf O O Hf O O Hf Hf O O O Hf Hf O O Hf Hf O Hf O O O O Hf Hf O O Hf O O O Ga Y O O O O O Y O Y Ga O O Ga Ga Y O O O", "tags": "10111100011101110101110110100110100001000111000001010100100100000101011121111211211122212221211122121122112222222211222211212111121121211212122111111111111111111111", "positions_angstrom": [[3.596, 7.691, 11.168], [4.583, 10.281, 6.206], [5.778, 5.802, 11.174], [9.104, 7.699, 14.18], [9.495, 9.153, 13.55], [8.36, 4.074, 10.154], [7.96, 3.932, 8.592], [3.571, 0.845, 5.448], [2.392, 4.998, 7.71], [0.04, 8.972, 10.021], [5.931, 6.695, 9.804], [5.341, 3.601, 15.329], [2.43, 1.911, 5.965], [8.836, 0.2, 15.999], [4.475, 2.95, 10.576], [2.993, 0.679, 9.935], [4.439, 0.126, 7.809], [3.812, 0.33, 11.326], [9.932, 1.533, 7.464], [8.644, 5.32, 11.186], [9.916, 10.293, 10.806], [4.66, 6.7, 11.954], [4.771, 2.489, 8.987], [1.853, 8.019, 13.694], [5.349, 4.275, 10.871], [3.667, 1.329, 8.611], [3.102, 6.87, 9.834], [2.744, 3.464, 5.537], [8.448, 7.494, 6.763], [5.203, 2.22, 16.183], [2.835, 8.52, 14.934], [3.612, 7.319, 6.493], [3.024, 0.615, 12.716], [7.721, 10.218, 6.024], [0.664, 5.128, 5.844], [2.115, 6.365, 8.542], [6.062, 6.389, 8.232], [0.375, 0.931, 11.382], [2.249, 4.91, 6.085], [8.604, 1.15, 8.318], [9.87, 1.815, 5.861], [2.923, 3.267, 10.943], [8.799, 10.331, 14.409], [9.028, 6.738, 10.48], [9.361, 3.34, 5.523], [0.924, 1.578, 5.396], [7.606, 2.42, 8.133], [9.434, 7.773, 8.041], [8.337, 8.736, 5.722], [10.046, 7.515, 9.491], [4.711, 6.505, 7.371], [8.182, 9.295, 16.686], [7.852, 10.403, 7.637], [9.136, 9.499, 12.024], [9.651, 4.77, 6.267], [9.295, 4.494, 7.839], [0.687, 6.379, 9.256], [6.132, 10.405, 5.679], [3.072, 6.178, 5.437], [7.224, 5.682, 11.922], [4.128, 8.732, 5.907], [7.008, 7.414, 7.457], [8.808, 6.131, 5.932], [6.715, 4.896, 8.221], [2.352, 7.602, 7.503], [2.333, 7.905, 12.176], [8.712, 0.802, 5.281], [4.204, 9.234, 11.108], [2.51, 1.845, 7.592], [8.916, 0.642, 9.814], [4.747, 4.942, 16.159], [9.844, 4.753, 12.123], [8.614, 1.682, 23.646], [3.023, 6.826, 19.557], [8.431, 10.432, 19.685], [2.102, 10.024, 17.758], [0.678, 9.203, 13.779], [8.584, 3.433, 21.691], [4.445, 5.335, 20.026], [9.653, 7.106, 18.265], [0.93, 8.668, 23.719], [1.998, 8.618, 19.884], [7.087, 5.136, 19.87], [6.925, 6.727, 17.944], [4.739, 5.17, 22.175], [8.618, 8.675, 23.655], [8.581, 10.422, 21.699], [1.669, 6.923, 17.864], [5.858, 3.424, 21.879], [3.368, 1.675, 23.657], [8.587, 6.932, 21.69], [4.456, 1.613, 20.012], [0.614, 6.927, 21.89], [2.848, 3.246, 19.615], [9.366, 3.655, 17.798], [9.655, 5.146, 19.922], [3.37, 8.666, 23.646], [7.328, 6.924, 23.272], [1.959, 1.378, 19.9], [9.994, 5.179, 22.177], [1.381, 2.76, 17.866], [4.426, 3.375, 13.997], [7.323, 3.428, 23.272], [3.335, 6.904, 21.697], [5.59, 5.194, 18.291], [3.329, 10.314, 19.537], [9.994, 8.674, 22.188], [3.329, 10.427, 21.701], [3.33, 3.415, 21.692], [3.368, 5.162, 23.652], [9.995, 1.676, 22.184], [0.928, 1.676, 23.714], [0.925, 5.176, 23.709], [7.326, 10.426, 23.28], [1.657, 10.018, 15.831], [7.264, 8.813, 19.553], [0.606, 3.426, 21.893], [2.079, 10.422, 23.289], [6.179, 8.672, 23.703], [0.608, 10.423, 21.906], [8.256, 3.481, 19.522], [0.922, 2.732, 15.791], [6.173, 5.175, 23.701], [9.397, 5.919, 16.222], [8.615, 5.183, 23.642], [0.178, 5.294, 17.989], [5.557, 1.875, 18.1], [1.302, 4.724, 16.225], [6.917, 3.917, 15.082], [2.078, 6.918, 23.282], [8.191, 6.891, 19.62], [4.763, 10.498, 18.004], [4.738, 1.676, 22.181], [9.728, 8.691, 20.146], [6.176, 1.681, 23.704], [6.848, 3.584, 17.884], [4.508, 8.603, 19.964], [4.746, 8.67, 22.179], [0.538, 8.653, 18.51], [5.854, 10.425, 21.895], [9.666, 1.86, 20.077], [2.078, 3.422, 23.28], [5.86, 6.92, 21.881], [1.854, 5.014, 19.432], [1.507, 3.096, 13.759], [9.135, 7.723, 16.161], [2.9, 6.234, 16.05], [7.91, 1.386, 16.552], [1.476, 6.539, 14.21], [7.216, 1.521, 19.368], [9.999, 10.49, 18.403], [4.245, 6.874, 17.874], [0.942, 2.939, 11.672], [4.266, 3.46, 18.299], [10.12, 5.354, 14.294], [3.174, 2.091, 13.813], [0.266, 8.654, 16.401], [2.442, 1.328, 15.389], [8.146, 3.244, 16.26], [0.482, 1.49, 18.813], [5.765, 8.572, 18.04], [9.65, 3.326, 15.104], [10.447, 0.796, 16.031], [4.952, 1.544, 11.35]]}, "structure_after_r2SCAN": {"cell_angstrom": [10.5, 10.5, 29.0], "elements": "Si Si Si O Si O Si O O O O Si Si Si Si O O Si O Si Si O O Si O Si O O Si O O Si O Si O Si Si O Si Si Si O O O O O O O O Si O O O O Si O O O O O O O O O O O O O O O O O O Hf Hf O O O O O O O O O Hf O O O O O O O O Hf O O O Hf O Hf O O Hf O Hf Hf Hf O O O Hf O O Hf Hf O O Hf O O Hf Hf O O O Hf Hf O O Hf Hf O Hf O O O O Hf Hf O O Hf O O O Ga Y O O O O O Y O Y Ga O O Ga Ga Y O O O", "tags": "10111100011101110101110110100110100001000111000001010100100100000101011121111211211122212221211122121122112222222211222211212111121121211212122111111111111111111111", "positions_angstrom": [[3.58, 7.634, 11.173], [4.583, 10.281, 6.206], [5.767, 5.762, 11.174], [8.915, 7.51, 14.002], [9.328, 8.982, 13.438], [8.349, 4.056, 10.148], [7.96, 3.932, 8.592], [3.571, 0.845, 5.448], [2.392, 4.998, 7.71], [0.068, 8.95, 10.007], [5.924, 6.663, 9.81], [5.039, 3.402, 15.286], [2.43, 1.911, 5.965], [8.55, -0.037, 15.907], [4.458, 2.909, 10.593], [2.981, 0.638, 9.907], [4.439, 0.126, 7.809], [3.785, 0.263, 11.298], [9.932, 1.533, 7.464], [8.632, 5.306, 11.165], [9.906, 10.254, 10.784], [4.653, 6.655, 11.958], [4.771, 2.489, 8.987], [1.705, 7.839, 13.655], [5.337, 4.229, 10.906], [3.667, 1.329, 8.611], [3.099, 6.813, 9.834], [2.744, 3.464, 5.537], [8.448, 7.494, 6.763], [4.856, 1.994, 16.093], [2.601, 8.305, 14.97], [3.612, 7.319, 6.493], [2.977, 0.462, 12.683], [7.721, 10.218, 6.024], [0.664, 5.128, 5.844], [2.115, 6.365, 8.542], [6.062, 6.389, 8.232], [0.368, 0.868, 11.392], [2.249, 4.91, 6.085], [8.604, 1.15, 8.318], [9.87, 1.815, 5.861], [2.897, 3.214, 10.928], [8.588, 10.116, 14.312], [9.026, 6.721, 10.469], [9.361, 3.34, 5.523], [0.924, 1.578, 5.396], [7.606, 2.42, 8.133], [9.434, 7.773, 8.041], [8.337, 8.736, 5.722], [10.049, 7.5, 9.482], [4.711, 6.505, 7.371], [7.864, 9.055, 16.538], [7.852, 10.403, 7.637], [9.054, 9.432, 11.926], [9.651, 4.77, 6.267], [9.295, 4.494, 7.839], [0.683, 6.363, 9.245], [6.132, 10.405, 5.679], [3.072, 6.178, 5.437], [7.22, 5.652, 11.916], [4.128, 8.732, 5.907], [7.008, 7.414, 7.457], [8.808, 6.131, 5.932], [6.715, 4.896, 8.221], [2.352, 7.602, 7.503], [2.312, 7.804, 12.186], [8.712, 0.802, 5.281], [4.172, 9.167, 11.071], [2.51, 1.845, 7.592], [8.926, 0.638, 9.804], [4.419, 4.714, 16.128], [9.823, 4.708, 12.085], [8.1, 1.43, 23.577], [2.563, 6.588, 19.495], [7.97, 10.184, 19.603], [1.688, 9.774, 17.741], [0.51, 9.011, 13.715], [8.07, 3.181, 21.622], [3.949, 5.05, 19.968], [9.242, 6.836, 18.218], [0.416, 8.416, 23.65], [1.514, 8.362, 19.844], [6.624, 4.9, 19.827], [6.478, 6.476, 17.892], [4.225, 4.919, 22.107], [8.104, 8.423, 23.586], [8.068, 10.17, 21.63], [1.251, 6.683, 17.802], [5.345, 3.172, 21.81], [2.855, 1.423, 23.589], [8.073, 6.681, 21.621], [3.973, 1.382, 19.947], [0.1, 6.675, 21.821], [2.38, 3.006, 19.543], [8.882, 3.478, 17.713], [9.189, 4.882, 19.86], [2.856, 8.414, 23.577], [6.814, 6.672, 23.203], [1.483, 1.138, 19.82], [9.48, 4.927, 22.108], [0.901, 2.555, 17.81], [4.161, 3.212, 13.931], [6.809, 3.176, 23.203], [2.821, 6.652, 21.629], [5.156, 4.939, 18.257], [2.867, 10.075, 19.48], [9.48, 8.422, 22.12], [2.815, 10.176, 21.632], [2.816, 3.163, 21.623], [2.854, 4.91, 23.583], [9.481, 1.424, 22.115], [0.414, 1.425, 23.645], [0.411, 4.925, 23.641], [6.812, 10.174, 23.211], [1.352, 9.778, 15.802], [6.802, 8.578, 19.436], [0.093, 3.174, 21.824], [1.565, 10.17, 23.22], [5.665, 8.42, 23.634], [0.094, 10.172, 21.837], [7.783, 3.245, 19.45], [0.624, 2.484, 15.701], [5.66, 4.923, 23.632], [9.061, 5.743, 16.1], [8.101, 4.931, 23.574], [-0.237, 5.054, 17.931], [5.085, 1.642, 18.033], [0.94, 4.498, 16.142], [6.611, 3.722, 15.062], [1.564, 6.666, 23.214], [7.746, 6.655, 19.532], [4.313, 10.256, 17.937], [4.224, 1.424, 22.113], [9.241, 8.445, 20.067], [5.662, 1.429, 23.636], [6.372, 3.317, 17.874], [4.03, 8.351, 19.892], [4.232, 8.418, 22.11], [0.09, 8.401, 18.445], [5.34, 10.173, 21.826], [9.188, 1.616, 19.997], [1.564, 3.17, 23.212], [5.346, 6.669, 21.812], [1.38, 4.774, 19.369], [1.303, 2.911, 13.726], [8.814, 7.532, 15.958], [2.554, 5.985, 16.014], [7.62, 1.155, 16.429], [1.294, 6.348, 14.11], [6.746, 1.246, 19.274], [9.555, 10.24, 18.321], [3.814, 6.618, 17.835], [0.895, 2.9, 11.598], [3.772, 3.211, 18.194], [9.954, 5.132, 14.269], [2.966, 1.872, 13.833], [-0.065, 8.419, 16.319], [2.156, 1.078, 15.348], [7.854, 2.99, 16.145], [0.012, 1.255, 18.73], [5.293, 8.319, 17.952], [9.374, 3.088, 15.007], [10.158, 0.566, 15.984], [4.915, 1.483, 11.339]]}, "run_times": ["melt and quench of 2 cells with the learned potential PET-MAD, 64 runs (164 atoms): 1,965 to 5,488 s each on 4 vCPUs (AMD EPYC, Intel Xeon).", "r²SCAN relaxation, 127 runs (164 atoms): 103 to 983 s each on 16 vCPUs (AMD EPYC, Intel Xeon).", "HSE06 single point, 4 runs (164 atoms): 441 to 606 s each on 16 vCPUs (AMD EPYC)."]}